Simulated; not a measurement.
{"formula": "FeSn2F6", "space_group": "P-1", "property": "infrared spectrum", "method": {"name": "r²SCAN+U+rVV10 (U = 2.5 eV on Fe), from the harmonic vibrations at Γ and the Born charges, with those charges from Berry phases, and with the electronic permittivity in HSE06", "program": "dft", "known_error": "In our tests of r²SCAN on 200 measured infrared and Raman lines of 41 crystals, half of the frequencies were within 1.6% and nine in ten within 7%, soft ones worst, but no intensity was compared with a measurement; none of those tests was on a magnet."}, "notes": ["In our tests HSE06's electronic permittivity was 5% below the measured one in MnO, and 7 to 25% below PBEsol+U's in four oxides.", "By symmetry, the optical modes are 12Ag, seen in Raman spectra alone; and 12Au, seen in infrared spectra alone.", "Only a few kinds of bond are examined in naming a mode's motion, so it may also stretch others.", "The lines are at their harmonic, transverse frequencies. Stability away from Γ wasn't calculated. Intensities are areas, averaged over directions and for a mole of the formula as it's written. A relative one has the largest as 100, and is null where symmetry forbids the line. Only the main shares of the kinetic energy are given.", "The values leave out spin–orbit coupling.", "The remaining notes are on the crystal's structure and ground state.", "In our tests on five chlorides and bromides, the gap in r²SCAN with a U was up to 1.5 eV too narrow. We have tested no fluoride, whose gap may be several eV too narrow.", "r²SCAN+U+rVV10 can choose the wrong magnetic order, or give one to a crystal that really has none."], "caution": "Some of these results are doubtful; see the notes after them.", "structure": {"cell": {"a": 4.205, "b": 5.938, "c": 5.981, "alpha": 61.4, "beta": 90.04, "gamma": 89.73}, "sites": [["Fe", "1a", 0, 0, 0], ["Sn", "2i", 0.1612, 0.3372, 0.3306], ["F", "2i", 0.2021, 0.3699, 0.8879], ["F", "2i", 0.2054, 0.8896, 0.7634], ["F", "2i", 0.2007, 0.7378, 0.3666]], "relaxed_in": "r²SCAN+U+rVV10 (U = 2.5 eV on Fe)", "starting_structure": "a calculated one from the Alexandria database"}, "values": {"infrared_active_lines": 12, "strongest_line_cm-1": 84, "its_intensity_km_per_mol": 583, "total_intensity_km_per_mol": 2861, "highest_polar_longitudinal_frequency_cm-1": 464, "lines": [{"frequency_cm-1": 77, "symmetry": "Ag", "relative_intensity": null, "raman_active": true, "kinetic_energy": "Sn 85%, F 15%"}, {"frequency_cm-1": 84, "symmetry": "Au", "relative_intensity": 100, "raman_active": false, "kinetic_energy": "F 56%, Sn 32%"}, {"frequency_cm-1": 88, "symmetry": "Au", "relative_intensity": 80, "raman_active": false, "kinetic_energy": "F 55%, Sn 30%, Fe 15%"}, {"frequency_cm-1": 100, "symmetry": "Au", "relative_intensity": 38, "raman_active": false, "kinetic_energy": "Fe 43%, F 31%, Sn 27%"}, {"frequency_cm-1": 101, "symmetry": "Ag", "relative_intensity": null, "raman_active": true, "kinetic_energy": "Sn 73%, F 27%"}, {"frequency_cm-1": 108, "symmetry": "Ag", "relative_intensity": null, "raman_active": true, "kinetic_energy": "Sn 81%, F 19%"}, {"frequency_cm-1": 139, "symmetry": "Ag", "relative_intensity": null, "raman_active": true, "kinetic_energy": "F 91%"}, {"frequency_cm-1": 165, "symmetry": "Ag", "relative_intensity": null, "raman_active": true, "kinetic_energy": "F 88%"}, {"frequency_cm-1": 177, "symmetry": "Ag", "relative_intensity": null, "raman_active": true, "kinetic_energy": "F 91%", "motion": "stretches Fe–F"}, {"frequency_cm-1": 208, "symmetry": "Au", "relative_intensity": 13, "raman_active": false, "kinetic_energy": "F 78%, Fe 18%"}, {"frequency_cm-1": 218, "symmetry": "Au", "relative_intensity": 51, "raman_active": false, "kinetic_energy": "F 49%, Fe 47%"}, {"frequency_cm-1": 222, "symmetry": "Ag", "relative_intensity": null, "raman_active": true, "kinetic_energy": "F 88%"}, {"frequency_cm-1": 225, "symmetry": "Au", "relative_intensity": 59, "raman_active": false, "kinetic_energy": "Fe 52%, F 45%"}, {"frequency_cm-1": 236, "symmetry": "Ag", "relative_intensity": null, "raman_active": true, "kinetic_energy": "F 92%"}, {"frequency_cm-1": 239, "symmetry": "Au", "relative_intensity": 6, "raman_active": false, "kinetic_energy": "F 78%, Fe 16%"}, {"frequency_cm-1": 261, "symmetry": "Au", "relative_intensity": 27, "raman_active": false, "kinetic_energy": "F 89%"}, {"frequency_cm-1": 265, "symmetry": "Ag", "relative_intensity": null, "raman_active": true, "kinetic_energy": "F 95%"}, {"frequency_cm-1": 269, "symmetry": "Ag", "relative_intensity": null, "raman_active": true, "kinetic_energy": "F 97%"}, {"frequency_cm-1": 282, "symmetry": "Au", "relative_intensity": 63, "raman_active": false, "kinetic_energy": "F 78%"}, {"frequency_cm-1": 292, "symmetry": "Ag", "relative_intensity": null, "raman_active": true, "kinetic_energy": "F 97%"}, {"frequency_cm-1": 334, "symmetry": "Au", "relative_intensity": 4, "raman_active": false, "kinetic_energy": "F 90%", "motion": "stretches Fe–F"}, {"frequency_cm-1": 349, "symmetry": "Au", "relative_intensity": 23, "raman_active": false, "kinetic_energy": "F 97%"}, {"frequency_cm-1": 397, "symmetry": "Au", "relative_intensity": 28, "raman_active": false, "kinetic_energy": "F 71%, Fe 29%", "motion": "stretches Fe–F"}, {"frequency_cm-1": 414, "symmetry": "Ag", "relative_intensity": null, "raman_active": true, "kinetic_energy": "F 100%", "motion": "stretches Fe–F"}]}, "ground_state": {"method": "r²SCAN+U+rVV10", "program": "dft", "energy_above_hull_meV_per_atom": 85, "magnetic_order": "antiferromagnetic"}, "notes_on_the_results": {"notes": ["The second strongest line, at 88 cm⁻¹, is 80% as strong as the strongest, so a small error could make them change places.", "The Born charges, as means over directions and each element's atoms, are 2.40 for Fe, 3.14 for Sn and −1.45 for F. A line's dipole needn't follow from the mean Born charges, since their principal values run from 1.31 to 3.02 for Fe and from −1.96 to −1.03 for F.", "The remaining notes are on the crystal's structure and ground state.", "Another structure of this formula, one from Alexandria in space group P2_1/c, lies 34 meV per atom below the crystal."]}, "run_times": {"this_property": ["r²SCAN+U+rVV10 finite-difference Γ-point phonons with their ground state (18 atoms, 48 k-points, spin-polarised): 12 min on 16 vCPUs (AMD EPYC).", "r²SCAN+U+rVV10 single point with Berry-phase polarisation, 28 runs (18 atoms, 4×4×4 k-mesh, spin-polarised): 18 to 48 s each on 16 vCPUs, summing to 14 min.", "HSE06 single point (18 atoms, 12 k-points, spin-polarised): 1.9 min on 16 vCPUs (AMD EPYC).", "HSE06 DFPT permittivity and Born charges with their ground state (18 atoms, 12 k-points, further k-points of its own for the field's response, spin-polarised): 6.4 min on 16 vCPUs (Intel Xeon).", "Together these used 9.1 vCPU-hours."]}}